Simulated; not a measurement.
{"formula": "K3PuSb2Te6", "space_group": "C2/m", "property": "magnetic ground state among collinear orders", "method": {"name": "r²SCAN+rVV10", "program": "dft", "known_error": "On compounds of Ce, Yb and the actinides in our tests, it told rightly whether a magnet has a net moment or is an antiferromagnet in 29 of 41, and gave moments to 30 of 43 that have no magnetic order."}, "notes": ["The moments are spins alone, and a site's is that within a sphere whose radius is about 0.4 of its atom's shortest bond.", "A label such as Te2 counts that element's sites, in the structure's order.", "A partly filled 5f shell has several states in r²SCAN, and a calculation can end in one that is up to 0.1 eV per atom above the lowest, with another gap and another ranking of the magnetic orders.", "The moments on plutonium are the spins alone, without the orbital moment, which opposes the spin and is usually as large or larger. The real moments on plutonium, and their order, may be quite different, or they may vanish. With five 5f electrons plutonium's real moment is about 1 μB at most, and with six it is zero, so a larger spin here doesn't mean a larger real moment.", "Spin–orbit coupling, which is left out, splits the 5f bands of plutonium, and may change the band gap markedly.", "With moments on an open 5f shell, the gap in r²SCAN+rVV10 was typically one to two thirds of HSE06's in our tests, both without spin–orbit coupling, which may narrow them."], "caution": "Some of these results are doubtful; see the notes after them.", "values": {"magnetic_order": "antiferromagnetic", "kind_of_order_is_decided_in_this_method": false, "net_moment_μB_per_formula_unit": 0.0, "site_moments_μB": {"Pu": [4.97, -4.97], "Te2": [0.03, -0.03]}, "list_of_orders": [{"order": "the ground state's order (spins opposed in 2/3 of the Pu–Pu pairs at 7.81 Å and all at 8.52 Å)", "energy_meV_per_magnetic_atom": -0.7}, {"order": "spins opposed in none of the Pu–Pu pairs at 7.81 Å and all at 8.52 Å", "energy_meV_per_magnetic_atom": -0.5}, {"order": "parallel spins", "energy_meV_per_magnetic_atom": 0}, {"order": "spins opposed in 1/3 of the Pu–Pu pairs at 7.81 Å and none at 8.52 Å", "energy_meV_per_magnetic_atom": 2.8}]}, "structure": {"cell": {"a": 7.808, "b": 13.526, "c": 8.52, "beta": 107.91}, "sites": [["K", "2a", 0, 0, 0], ["K", "4g", 0, 0.334, 0], ["Pu", "2d", 0, 0.5, 0.5], ["Sb", "4h", 0, 0.1672, 0.5], ["Te", "4i", 0.2305, 0, 0.7118], ["Te", "8j", 0.2399, 0.3303, 0.71]], "relaxed_in": "r²SCAN+rVV10", "starting_structure": "a calculated one from the Alexandria database"}, "ground_state": {"method": "r²SCAN+rVV10", "program": "dft", "energy_above_hull_meV_per_atom": 4}, "notes_on_the_results": {"notes": ["By their coarse meshes of k-points, the list's energies can be several meV off.", "The magnetic order is undecided, since the lowest states are too close to rank with confidence. One of them has a net moment of 5.0 μB per formula unit, and the values are for another. Spins are opposed in 2/3 of the Pu–Pu pairs at 7.81 Å and in all at 8.52 Å. With its spins parallel, the net moment is 5.00 μB per formula unit, which counts the spin outside the spheres too.", "This is the lowest state found from seven collinear starts. The list's distances and energies, per Pu, are from rougher runs with fewer k-points, on the structure relaxed from parallel spins. With the two compared states relaxed and with the full k-points, this state lies 0.9 meV per Pu below parallel spins. The gap depends on the order: in r²SCAN+rVV10 and on the same k-points, another state, with a net moment of 5.0 μB per formula unit, has a gap that is 0.07 eV narrower. The list leaves out further states, from +11.0 up.", "Its bands and formation energy have no values with spin–orbit coupling, since the further runs for that didn't find the crystal's gap again, even without the coupling.", "The sizes of their spin moments in μB with the coupling, and in brackets without it, are: Pu 4.79 (4.97)."]}}